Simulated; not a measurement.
{"formula": "La2Ni12Si7", "space_group": "P-6", "property": "orbital make-up of the electronic states", "method": {"name": "r²SCAN, with Löwdin's projections of the states", "program": "our DFT code", "known_error": "In our tests on 61 crystals, our DFT code and VASP agreed within 0.05 eV on a centre and 1 point on a share nine times in ten, but another choice of orbitals often changes a share by 10 to 60% of itself, and typically moves a centre by 0.1 eV, or by 0.3 for an early metal's d and 0.7 for a metal's p."}, "notes": ["Our DFT code projects the states on free atoms' orbitals, made orthogonal by Löwdin's method, and our own script averages over energy, so counts and shares are approximate.", "A shell's centre is the mean energy of the middle 80% of its filled states, over all its element's atoms, and its marks are the means around their 10% and 90% points. Its count includes its share of the bonds, so a formally empty shell has one too.", "Energies are from the Fermi level, and states are counted down to −12 eV, or −17 for La 5d and Si 3p. A shell may have gaps between its marks, so its centre is a mean and needn't be a level. Weight in a distant band can pull a mark far out, and the centre too.", "Densities of states are of both spins, and are converged to about 5%, except beside narrow peaks and in dips. Those at the Fermi level are averaged over about 0.1 eV, so beside a steep edge they take in its tail.", "The rest of the states lies in shells that aren't named, such as most elements' outer s, or in no orbital, as between the atoms. Most metals' empty p shells aren't projected on, so their neighbours' counts and shares take in part of that weight.", "The d shell of La is wide enough to take in part of the neighbours' states, so its weight in the filled states and at the Fermi level can be too high.", "The f shell of La is empty in the free atom, so its count is mixed in from other states, and its weight in the filled states and at the Fermi level depends much on the projection."], "values": {"filled_shells": {"La 5d": {"electrons_per_atom": 2.5, "centre_eV": -3.13, "lower_mark_eV": -8.1, "upper_mark_eV": -0.4}, "La 4f": {"electrons_per_atom": 0.2, "centre_eV": -2.16, "lower_mark_eV": -5.3, "upper_mark_eV": -0.3}, "Ni 3d": {"electrons_per_atom": 8.9, "centre_eV": -2.28, "lower_mark_eV": -4.1, "upper_mark_eV": -1.0}, "Si 3p": {"electrons_per_atom": 3.1, "centre_eV": -4.04, "lower_mark_eV": -7.0, "upper_mark_eV": -1.1}}, "states_at_the_fermi_level_per_eV_per_atom": 0.42, "mean_states_per_eV_per_atom_in_ranges_from_the_fermi_level": {"−1.5 to 0 eV": 0.94, "−0.3 to 0 eV": 0.58, "0 to 0.3 eV": 0.48, "0 to 1.5 eV": 0.39}, "shares_at_the_fermi_level_percent": {"Ni 3d": 54, "Si 3p": 21, "La 5d": 12, "La 4f": 1, "the rest": 12}, "states_at_the_fermi_level_per_eV_per_atom_of_its_element": {"La 5d": 0.5, "La 4f": 0.062, "Ni 3d": 0.39, "Si 3p": 0.27}}, "structure": {"cell": {"a": 9.21, "c": 3.764}, "sites": [["La", "1a", 0, 0, 0], ["La", "1d", "1/3", "2/3", 0.5], ["Ni", "3j", 0.1197, 0.386, 0], ["Ni", "3j", 0.3913, 0.1937, 0], ["Ni", "3k", 0.0293, 0.7493, 0.5], ["Ni", "3k", 0.5643, 0.1372, 0.5], ["Si", "1e", "2/3", "1/3", 0], ["Si", "3j", 0.0443, 0.6007, 0], ["Si", "3k", 0.2744, 0.027, 0.5]], "relaxed_in": "r²SCAN", "starting_structure": "a calculated one from the Alexandria database"}, "ground_state": {"method": "r²SCAN", "program": "our DFT code", "energy_above_hull_meV_per_atom": 77, "magnetic_order": "none"}, "notes_on_the_results": {"notes": ["Within 1.5 eV of the Fermi level the density of states, per eV and atom and averaged over about 0.1 eV, is highest (2.01) at the lower end of that range. Within 1.5 eV of the Fermi level it is lowest (0.18) at the upper end of that range."]}, "run_times": {"this_property": ["Our DFT code, r²SCAN single point with density of states (21 atoms, 250 k-points, 1,458-point k-mesh for the density of states): 3.1 min on 16 vCPUs (Intel Xeon)."]}}